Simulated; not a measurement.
{"formula": "Y6Co2Au", "space_group": "Immm", "property": "relaxed structure and formation energy", "method": {"name": "r²SCAN", "program": "our DFT code", "known_error": "On magnetic metals in our tests, it missed measured formation enthalpies by 0.08 eV per atom and volumes by 2% on average. Its competing phases and elements may have used any of our builds. Put on one zero, their energies agreed within 0.13 meV per atom in nine of ten, but about one magnetic run in fifty ended in another state."}, "notes": ["A learned potential took the relaxation's first steps, and DFT finished it. No distortion of lower symmetry was looked for, except any that an order of spins or orbitals brings, so the crystal may be unstable against one.", "The values with spin–orbit coupling rest on a further run, with no atom moved and the spins started along c. All the others leave it out. In our tests on six compounds, our DFT code and VASP differed by 0.01 eV per atom on average in the coupling's effect on the formation energy.", "The hull is built from a list of measured and predicted phases of these elements, in the same method. Most of those were relaxed by a learned potential and then loosely by DFT, which in a few left the potential's cell as it was.", "In our tests the cohesive energies of 22 transition metals missed by 0.4 eV per atom on average, and a compound carries its elements' errors in proportion.", "The states at the Fermi level are averaged over about 0.1 eV.", "A label such as Y1 counts that element's sites, in the structure's order.", "The formation energy is relative to hcp Y (ferromagnetic in r²SCAN, unlike the real metal; the moments lower that metal by about 40 meV per Y atom), ferromagnetic fcc Co (lower in r²SCAN than its usual form) and fcc Au.", "Our list of phases has no other structure of this formula, so none was compared.", "r²SCAN puts the magnetic metals Cr, Fe and Co too low in energy beside many of their compounds, so one that has been made can seem unstable, most of all where that element is among its competing phases. In our tests, the formation energies of CoSb, Co₂P, Zr₂Co, HfCo₂, FeGe, FeSi and Cr₃Si lay about 0.1 to 0.2 eV per atom above measured ones, but those of Pt's alloys with Cr or Fe (CrPt₃, FePt, FePt₃ and Fe₃Pt) lay about as far below.", "r²SCAN can give a metal moments that are too large, or that the real one lacks, and can choose the wrong order."], "values": {"formation_energy_eV_per_atom": -0.247, "energy_above_hull_meV_per_atom": 42, "cohesive_energy_eV_per_atom": 4.42, "band_gap_eV": 0.0, "states_at_fermi_level_per_eV_per_atom": 0.89, "unenhanced_sommerfeld_coefficient_mJ_per_K2_per_mol_of_atoms": 2.11, "density_g_per_cm3": 6.37, "volume_Å3_per_atom": 24.58, "magnetic_order": "antiferromagnetic", "kind_of_order_is_decided_in_this_method": true, "net_moment_μB_per_formula_unit": 0.0, "formation_energy_with_spin_orbit_eV_per_atom": -0.257, "band_gap_with_spin_orbit_eV": 0.0, "states_at_fermi_level_with_spin_orbit_per_eV_per_atom": 0.87, "dimensions_of_bonding": 3, "is_polar": false, "nearest_neighbours_Å": {"Co–Co": 2.17, "Y–Co": 2.78, "Y–Au": 3.03}, "neighbours": {"Y1": "2 Co at 2.78 and 3.30 Å, 2 Au at 3.03 and 3.12 Å and 9 Y at 3.50 to 3.67 Å", "Y2": "3 Co (1 at 2.78 and 2 at 2.88 Å), 10 Y at 3.35 to 3.70 Å and 1 Au at 3.38 Å", "Y3": "3 Co (2 at 2.90 and 1 at 3.00 Å), 2 Au at 3.11 and 3.72 Å and 9 Y at 3.43 to 3.70 Å", "Co1": "8 Y (2 at 2.78, 4 at 2.88 and 2 at 3.00 Å), 1 Co at 3.15 Å and 1 Au at 3.23 Å", "Co2": "1 Co at 2.17 Å and 8 Y (2 at 2.78, 4 at 2.90 and 2 at 3.30 Å)", "Au1": "12 Y (4 at 3.12, 4 at 3.38 and 4 at 3.72 Å) [icosahedron]", "Au2": "8 Y (4 at 3.03 and 4 at 3.11 Å) and 2 Co at 3.23 Å"}, "lowest_mixture_of_other_formulas": [{"formula": "YCo", "space_group": "R-3m", "share_of_atoms": 0.444, "formation_energy_eV_per_atom": -0.116, "structure_is_from": "the Materials Project"}, {"formula": "Y2Au", "space_group": "Pnma", "share_of_atoms": 0.333, "formation_energy_eV_per_atom": -0.709, "structure_is_from": "the Materials Project"}, {"formula": "Y", "share_of_atoms": 0.222}], "energy_above_that_mixture_meV_per_atom": 42}, "structure": {"cell": {"a": 9.332, "b": 9.605, "c": 9.871}, "sites": [["Y", "8l", 0, 0.309, 0.2441], ["Y", "8m", 0.1858, 0, 0.1699], ["Y", "8n", 0.2777, 0.3216, 0], ["Co", "4g", 0, 0.1642, 0], ["Co", "4i", 0, 0, 0.3902], ["Au", "2b", 0, 0.5, 0.5], ["Au", "2d", 0.5, 0, 0.5]], "relaxed_in": "r²SCAN", "before_relaxation": {"source": "a guess, made by putting other elements into a known structure and scaling its cell", "space_group": "Immm", "cell": {"a": 9.363, "b": 9.566, "c": 9.827}, "sites": [["Y", "8l", 0, 0.3095, 0.2393], ["Y", "8m", 0.1862, 0, 0.1738], ["Y", "8n", 0.2759, 0.3224, 0], ["Co", "4g", 0, 0.1642, 0], ["Co", "4i", 0, 0, 0.3861], ["Au", "2b", 0, 0.5, 0.5], ["Au", "2d", 0.5, 0, 0.5]]}}, "run_times": {"relaxation_and_ground_state": ["The learned potential PET-OMat, first guess at the structure, which DFT may not use (18 atoms): 14 s on 4 vCPUs (AMD EPYC).", "Our DFT code, r²SCAN single point, 2 runs (18 atoms): 23 s (96 k-points, light settings) and 34 s (3×3×3 k-mesh, spin-polarised) on 4 vCPUs (Intel Xeon).", "Our DFT code, r²SCAN single point, 21 runs (spin-polarised): from 15 s (18 atoms, 96 k-points, light settings) to 4.4 min (36 atoms, 64 k-points, light settings) on 16 vCPUs, summing to 28 min.", "Our DFT code, r²SCAN relaxation, 3 runs (spin-polarised): from 55 s (18 atoms, 96 k-points, 6 steps) to 76 s (18 atoms, 96 k-points, 5 steps) on 16 vCPUs (Intel Xeon), summing to 3.4 min.", "Our DFT code, r²SCAN single point, 2 runs (spin-polarised, light settings): 3.0 min (18 atoms, 96 k-points) and 4.2 min (36 atoms, 64 k-points) on 16 vCPUs (Intel Xeon).", "Our DFT code, r²SCAN single point with band energies (36 atoms, 108 k-points, bands at 84 k-points, spin-polarised): 1.7 min on 16 vCPUs (AMD EPYC).", "Our DFT code, r²SCAN single point with density of states (36 atoms, 36 k-points, 288-point k-mesh for the density of states, spin-polarised): 1.8 min on 16 vCPUs (Intel Xeon).", "Our DFT code, r²SCAN+SOC single point with density of states (36 atoms, 36 k-points, 288-point k-mesh for the density of states): 11 min on 16 vCPUs (Intel Xeon).", "Together these used 14 vCPU-hours."]}}